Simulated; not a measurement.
{"formula": "LaNiPdGe2", "space_group": "I-4m2", "property": "relaxed structure and formation energy", "method": {"name": "r²SCAN", "program": "dft", "known_error": "On alloys and other crystals with few anions or none in our tests, it missed measured formation enthalpies by 0.05 eV per atom and volumes by 1.5% on average. Its competing phases and elements may have used any of our builds. Put on one zero, their energies agreed within 0.13 meV per atom in nine of ten, but about one magnetic run in fifty ended in another state."}, "notes": ["A learned potential took the relaxation's first steps, and DFT finished it. No distortion of lower symmetry was looked for, except any that an order of spins or orbitals brings, so the crystal may be unstable against one.", "The hull is built from a list of measured and predicted phases of these elements, in the same method. Most of those were relaxed by a learned potential and then loosely by DFT, which in a few left the potential's cell as it was.", "In our tests the cohesive energies of 22 transition metals missed by 0.4 eV per atom on average, and a compound carries its elements' errors in proportion.", "The states at the Fermi level are averaged over about 0.1 eV."], "structure": {"cell": {"a": 4.289, "c": 10.043}, "sites": [["La", "2a", 0, 0, 0], ["Ni", "2c", 0, 0.5, 0.25], ["Pd", "2d", 0, 0.5, 0.75], ["Ge", "4e", 0, 0, 0.3713]], "relaxed_in": "r²SCAN", "before_relaxation": {"source": "a calculated one from the Alexandria database", "space_group": "I-4m2", "cell": {"a": 4.315, "c": 10.093}, "sites": [["La", "2a", 0, 0, 0], ["Ni", "2c", 0, 0.5, 0.25], ["Pd", "2d", 0, 0.5, 0.75], ["Ge", "4e", 0, 0, 0.3722]]}}, "values": {"formation_energy_eV_per_atom": -0.763, "energy_above_hull_meV_per_atom": 51, "cohesive_energy_eV_per_atom": 4.85, "band_gap_eV": 0.0, "states_at_fermi_level_per_eV_per_atom": 0.63, "unenhanced_sommerfeld_coefficient_mJ_per_K2_per_mol_of_atoms": 1.49, "density_g_per_cm3": 8.08, "volume_Å3_per_atom": 18.47, "magnetic_order": "none", "dimensions_of_bonding": 3, "is_polar": false, "nearest_neighbours_Å": {"Ni–Ge": 2.47, "Pd–Ge": 2.47, "La–Ge": 3.3}, "neighbours": {"La": "8 Ge at 3.30 Å, 4 Ni at 3.30 Å and 4 Pd at 3.30 Å [2 more Ge at 3.73 Å]", "Ni": "4 Ge at 2.47 Å, 4 Pd at 3.03 Å and 4 La at 3.30 Å", "Pd": "4 Ge at 2.47 Å, 4 Ni at 3.03 Å and 4 La at 3.30 Å", "Ge": "2 Ni at 2.47 Å, 2 Pd at 2.47 Å, 1 Ge at 2.59 Å and 4 La at 3.30 Å [1 more La at 3.73 Å]"}, "lowest_mixture_of_other_formulas": [{"formula": "La2Ni3PdGe4", "space_group": "P-4m2", "share_of_atoms": 0.667, "formation_energy_eV_per_atom": -0.747, "structure_is_from": "Alexandria"}, {"formula": "LaPd2Ge2", "space_group": "I4/mmm", "share_of_atoms": 0.333, "formation_energy_eV_per_atom": -0.886, "structure_is_from": "the Materials Project"}], "energy_above_that_mixture_meV_per_atom": 30}, "notes_on_the_results": {"notes": ["The formation energy is relative to double hcp La, ferromagnetic fcc Ni, fcc Pd (ferromagnetic in r²SCAN, unlike the real metal; the moments lower that metal by about 10 meV per Pd atom) and diamond Ge.", "The crystal lies 51 meV per atom above another structure of this formula, one built by analogy with a form of LaPdPtGe₂, in space group P4/nmm. That structure has a formation energy of −0.814 eV per atom and 18.1 Å³ per atom, and is listed with 10 atoms in its primitive cell. On its own mesh of k-points, that structure's gap is zero in r²SCAN.", "No lower state came from starting with parallel or opposed spins. The first, coarse run had moments, which died in the relaxation."]}, "run_times": {"relaxation_and_ground_state": ["The learned potential PET-OMat, first guess at the structure, which DFT may not use (5 atoms): 8 s on 4 vCPUs (Intel Xeon).", "r²SCAN single point, 11 runs: from 10 s (5 atoms, 432 k-points, light settings) to 73 s (10 atoms, 216 k-points, spin-polarised, light settings) on 4 vCPUs (Intel Xeon), summing to 4.4 min.", "r²SCAN single point (10 atoms, 256 k-points, spin-polarised, light settings): 43 s on 16 vCPUs (Intel Xeon).", "r²SCAN relaxation, 3 runs (5 atoms): from 40 s (972 k-points, 4 steps) to 54 s (400 k-points, spin-polarised, 5 steps) on 4 vCPUs (Intel Xeon), summing to 2.3 min.", "r²SCAN single point with band energies (5 atoms, 512 k-points, bands at 199 k-points): 31 s on 4 vCPUs (Intel Xeon).", "Together these used 41 vCPU-minutes."]}}